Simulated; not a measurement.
{"formula": "ScMn2", "space_group": "Cmcm", "property": "surface energy and work function", "of": {"face": "(0 0 1)", "termination": "half a plane of Mn, with Sc at 0.54 Å beneath it as cut"}, "method": {"name": "r²SCAN on a slab", "program": "dft", "known_error": "In our r²SCAN tests on four faces of Fe and Ni, work functions were 0.25 to 1.0 eV too low, and Fe's mean surface energy matched measurement; other magnets' are untested."}, "notes": ["The slab was started in the crystal's magnetic order, and no other was tried at the face.", "The surface stress is rough: in our test on one face of a metal, it went from 0.8 to 1.9 N/m with the mesh and the thickness.", "The moments are sizes, for each element's outermost atoms, however deep those lie. Each is within a sphere whose radius is about 0.4 of its atom's shortest bond, so a change in that bond at the face changes the value by that alone.", "The cut leaves half of one plane on each side, and a face that ends in a whole plane can have very different values.", "The slab is bare and stoichiometric. A learned potential (PET-OMat) chose its cut and starting positions, from which r²SCAN relaxed it. A reconstruction may have been missed, and no other thickness was tried.", "The remaining notes are on the crystal's structure and ground state.", "A non-collinear magnetic order, of which none was calculated, may be lower.", "r²SCAN can give a metal moments that are too large, or that the real one lacks, and can choose the wrong order.", "r²SCAN's large moments on Mn made several metals' volumes over 5% too large in our tests."], "caution": "The crystal's structure or ground state is in some doubt; see the notes after the results.", "structure": {"cell": {"a": 5.269, "b": 8.969, "c": 8.498}, "sites": [["Sc", "8f", 0, 0.3296, 0.0634], ["Mn", "4a", 0, 0, 0], ["Mn", "4c", 0, 0.8122, 0.25], ["Mn", "8g", 0.2488, 0.5684, 0.25]], "relaxed_in": "r²SCAN", "starting_structure": "a calculated one from the Materials Project", "slab": {"atoms": 48, "thickness_A": 17.0, "surface_cell": {"a": 5.27, "b": 8.97, "gamma": 90.0}}}, "values": {"surface_energy_J_per_m2": 1.87, "work_function_eV": 3.09, "tensile_surface_stress_averaged_over_directions_N_per_m": 0.6, "outer_atoms_move_out_from_slab_middle_A": {"Mn": 0.03}, "moment_within_spheres_of_topmost_atoms_μB": {"Mn": 4.12}, "their_moment_within_spheres_in_the_crystal_μB": {"Mn": 3.34}}, "ground_state": {"method": "r²SCAN", "program": "dft", "energy_above_hull_meV_per_atom": 7, "magnetic_order": "ferrimagnetic"}, "notes_on_the_results": {"notes": ["The cut breaks 38.1 Sc–Mn (2.95 to 3.11 Å), 12.7 Mn–Mn (2.58 to 2.71 Å) and 12.7 Sc–Sc (3.18 to 3.24 Å) bonds per nm², for the two new faces together.", "Another cut of this face gives 1.89 J/m², as the mean of its two sides.", "The remaining notes are on the crystal's structure and ground state.", "The crystal's relaxation began in space group P6_3/mmc with 12 atoms in the primitive cell, and didn't keep that symmetry.", "The crystal lies 7 meV per atom above another structure of this formula, one built by analogy with a form of ScFe₂, in space group Fd-3m.", "Its opposed Mn moments are equal, as in an antiferromagnet, and it counts as ferrimagnetic only because no symmetry relates their sites.", "Against the structure on which the magnetic orders were first compared, the lowest one's relaxation strains the crystal by up to 3.5% and shifts atoms by up to 0.16 Å."]}, "run_times": {"this_property": ["The learned potential PET-OMat, first guess at the structure, which DFT may not use (12 atoms): 14 s on 4 vCPUs (AMD EPYC).", "The learned potential PET-OMat, screening and relaxations of candidate slabs, 3 runs (at most 96 atoms): from 62 s (1 face) to 3.9 min (13 faces) on 16 vCPUs, summing to 6.2 min.", "r²SCAN relaxation in a fixed cell, 4 runs (spin-polarised, cell with vacuum): from 2.2 min (36 atoms, 35 k-points, 6 steps) to 3.9 min (48 atoms, 35 k-points, 7 steps) on 16 vCPUs (AMD EPYC), summing to 12 min.", "r²SCAN single point, 8 runs (spin-polarised): from 62 s (12 atoms, 968 k-points) to 3.5 min (48 atoms, 77 k-points, cell with vacuum) on 16 vCPUs (AMD EPYC), summing to 16 min.", "Together these used 9.0 vCPU-hours.", "These runs were for 4 cuts of its faces together."]}}